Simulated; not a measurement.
{"defect": "interstitial O", "place": "2.5 Å into the Si from interface 2, Si(111) under SiO₂", "stack": "SiO₂ on Si(111)", "series": ["interstitial O in a stack of SiO₂ on Si(111), by its depth at interface 2, Si(111) under SiO₂"], "model": "The clean cell has 273 atoms and is 11.5 × 13.3 Å in the plane. It repeats 18 Å of Si and 12 Å of amorphous SiO₂, with no vacuum. In the plane the Si has r²SCAN's lattice constant (a = 5.444 Å). The film is one small, fully bonded network of about 2.3 g/cm³, which stands in for the glass. The channel's atoms with one, two and three bonds to O number 10, 1 and 0 at interface 1, and 10, 0 and 0 at interface 2. The cell is one of 48 networks that were annealed by switching bonds under a model of springs, with six H atoms on chosen sorts of site. The learned potential PET-MAD relaxed the lowest, and r²SCAN chose among eight for a low energy, a clean gap, a small field in the channel and a usual density. The cell was aged until 47 anneals and pushes with PET-MAD proposed nothing that r²SCAN put 0.01 eV lower. r²SCAN then relaxed its atoms and its period. A real interface has many local structures, and this is only one.", "method": "Plane-wave PAW DFT in our DFT code, with waves that fade out about a cutoff of 510 eV and end at 561, the one k-point (¼, ¼, ¼) and 0.01 eV of Gaussian smearing. The meta-GGA r²SCAN and the screened hybrid HSE06 each relaxed all the atoms, at a fixed lattice. The learned potential PET-MAD, which knows no charge, relaxed 68 starts near this site and proposed 30 forms. Rough neutral single points, and then the relaxed states' orbitals, suggested which charges could be stable with the Fermi level between about -0.2 and 1.4 eV on HSE06's scale below. No charge past ±4 was tried, nor past ±2 in a cell that differs from the clean one only by an O atom or an added H. r²SCAN relaxed the likeliest forms, and some that were built by rule, with the charge +1, 0 or −2. In each charge that it held, it also relaxed any new form among the lowest two that another learned potential found from those forms and 32 or more distortions. That search had two rounds, whose starts and forms are counted together, repeats included. The second had more and other distortions, and handed up to twice as many forms to r²SCAN. HSE06 relaxed the lowest of them and further starts, with the charge +1 or 0. Each charge's lowest state was then solved again, in every functional, with a free spin and a search for lower electronic states. A charge counts only if it stays at the defect. Its periodic images are removed by this study's own solution of Komsa and Pasquarello's model, with a Gaussian charge and a fitted dipole between layers of calculated permittivity, lined up at the far atoms. As a check, HSE06 relaxed each state again in a cell of twice the area, without that search. A layer's band edges are calculated apart, in the same functional on a k-mesh, and lined up by the potential at its inner atoms. They are the bulk material's, and lack a thin layer's confinement, though a monolayer's are those of the lone sheet. A crystal's have r²SCAN's shift from spin–orbit coupling, which nothing else has, and a glass's lie in the tails of its bands. No energy has vibrations or temperature.", "known_errors": "Against 10 measured levels of dangling bonds at Si and SiC under SiO₂, HSE06 was 0.58 eV off on average (28% of the gap). That failed our check, as it did no better between like cases than predicting no change. On Si its +1/0 levels were on average 0.31 eV too low (28%), and its 0/−1 levels 0.13 eV too high (12%). On SiC those of a C adatom over a second-layer C, which may not be the measured centre, were 2.01 eV too high (62%). Against 46 measured levels of main-group defects in bulk crystals, placed in the middle of such stacks' channels, HSE06 gave a value for 43, and was 0.13 eV off on average (7% of the gap). That missed our marks, but beat predicting no change between like cases. Against 24 measured levels of transition metals placed likewise, HSE06 was 0.18 eV off on average (13% of the gap). That passed our check. Against 9 measured levels in insulators, which are less surely assigned, HSE06 gave a value for 7, and was 0.54 eV off on average (8% of the insulator's calculated gap), mostly too low. That missed our marks, but beat predicting no change between like cases. Against 36 measured valence offsets at insulators, HSE06 was 0.73 eV off on average (36% of their size), mostly too low. That missed our marks, but beat predicting no change between like cases. HSE06's isotropic hyperfine couplings were a median of 22% from 9 measured ones. That missed our marks, but beat predicting no change between like cases. This stack's HSE06 barrier for holes from Si into amorphous SiO₂, as a mean over its interfaces, is 0.90 eV (20%) under the median of 4 laboratories' measurements. This stack's HSE06 barrier for electrons from the valence edge of Si into amorphous SiO₂, as a mean over its interfaces, is 0.34 eV (8%) under the median of 2 laboratories' measurements. A 4×4 k-mesh moved r²SCAN's formation energies of seven defects by up to 0.03 eV (about 1%) in a stack on Si that is 12 Å wide, and a Si vacancy's by 0.18 eV (about 5%) in one of 11 Å. The search for forms had one round unless the method says two, and it can miss a lower one, above all in a glass. After one round, a harder search put some charge over 0.1 eV lower in r²SCAN in 18 of 70 random defects, by 0.55 eV on average (19% of those formation energies) and up to 1.3. After two, a third round did so in 8 of 50 others, by 0.47 eV on average (23% of those formation energies) and up to 1.0. A state with fewer than two unpaired electrons had our DFT code's light search for lower electronic states, and its standard one lowered none of 180 such states. In 139 defects, VASP's r²SCAN levels on the same structures differed by 0.02 eV on average (0.8% of the first layer's HSE06 gap).", "notes": ["None of the other charges that were tried gave HSE06 a deep level in that range. This cell can't show a shallow level."], "conventions": "Edges, levels and orbitals count from each functional's own valence edge of Si, where that layer comes nearest to the defect. A formation energy has the Fermi level there, and exchanges atoms with O₂ molecules. Atoms keep their numbers in the clean stack. The near atoms' places count from the defect's centre, with z across the layers. Each is at its periodic image nearest that, so a bond may cross the cell's edge. An IAO charge is an atom's charge in our DFT code's intrinsic atomic orbitals.", "band_edges_eV": {"HSE06": {"Si": {"valence": 0.0, "conduction": 1.13}, "amorphous SiO₂": {"valence": -3.65, "conduction": 3.83}}, "HISS": {"Si": {"valence": 0.0, "conduction": 1.41}, "amorphous SiO₂": {"valence": -4.15, "conduction": 4.39}}, "TASK": {"Si": {"valence": 0.0, "conduction": 1.0}, "amorphous SiO₂": {"valence": -3.4, "conduction": 5.09}}, "r²SCAN": {"Si": {"valence": 0.0, "conduction": 0.76}, "amorphous SiO₂": {"valence": -3.06, "conduction": 3.3}}, "G₀W₀ from HSE06, in the bulk crystal, on HSE06's scale, with no like correction to the defect's levels": {"known_error": "G₀W₀'s edges aren't shown to be better than the hybrids'. It has no vertex terms or vibrations, its gap of Si is 1.41 eV, or 26% over the 1.12 measured at room temperature, and a start from r²SCAN made seven crystals' gaps 6 to 15% narrower.", "Si": {"valence": -0.55, "conduction": 0.86}}}, "lowest held charges as the Fermi level rises through the gap of Si": {"HSE06": ["0"], "HISS": ["0"], "TASK": ["0"], "r²SCAN": ["0"]}, "charge_states": [{"charge": "0", "formation_energy_eV": {"HSE06": -2.79, "HISS": -3.06, "r²SCAN": -3.0}, "in_HSE06": {"net_spin_moment_mu_B": 0, "atoms": [{"atom": "O274", "bonds_angstrom": {"Si31": 1.615, "Si19": 1.63}, "bond_angles_degrees": [175.3], "iao_charge": -0.92}, {"atom": "Si19", "bonds_angstrom": {"O274": 1.63, "Si9": 2.352, "Si4": 2.352, "Si1": 2.358}, "bond_angles_degrees": [97.0, 98.6, 99.9, 115.6, 117.6, 120.3], "iao_charge": 0.47, "iao_charge_in_the_clean_stack": -0.11}, {"atom": "Si31", "bonds_angstrom": {"O274": 1.615, "Si41": 2.338, "Si48": 2.34, "Si37": 2.341}, "bond_angles_degrees": [103.0, 105.7, 106.9, 113.1, 113.1, 114.0], "iao_charge": 0.58, "iao_charge_in_the_clean_stack": 0.0}], "new_bonds_angstrom": {"Si19–O274": 1.63, "Si31–O274": 1.61}, "broken_bonds_angstrom": {"Si19–Si31": 3.24}, "largest_move_of_a_host_atom_angstrom": {"within 5 Å": 0.57, "beyond": 0.19}, "included_correction_for_periodic_images_eV": 0.0, "near_atoms_angstrom": {"O274": [0.0, 0.0, 0.0], "Si31": [0.06, 0.0, 1.61], "Si19": [0.07, -0.02, -1.63], "Si4": [-1.94, 1.14, -2.02], "Si1": [2.05, 1.24, -1.91], "Si9": [0.08, -2.34, -2.01], "Si41": [-1.9, -1.14, 2.21], "Si37": [0.05, 2.25, 2.25], "Si48": [2.03, -1.12, 2.22], "Si23": [-3.76, -0.01, -1.05], "Si20": [-1.82, -3.34, -1.03], "Si18": [2.02, 3.3, -0.77], "Si13": [-1.83, 3.32, -1.1], "Si35": [-3.76, 0.0, 1.32], "Si17": [1.97, -3.32, -1.0], "Si25": [-1.84, 3.33, 1.29], "Si32": [-1.83, -3.33, 1.33]}}, "change of HSE06's formation energy in a cell of twice the area, eV": -0.01, "higher_forms_without_the_electronic_search": {"r²SCAN": [{"eV_higher": 0.04, "net_spin_moment_mu_B": 0, "new_bonds_angstrom": {"Si13–O274": 1.63, "Si25–O274": 1.62}, "broken_bonds_angstrom": {"Si13–Si25": 3.23}}, {"eV_higher": 0.21, "net_spin_moment_mu_B": 0, "new_bonds_angstrom": {"Si31–O274": 1.62, "Si37–O274": 1.62}, "broken_bonds_angstrom": {"Si31–Si37": 3.18}}, {"eV_higher": 0.28, "net_spin_moment_mu_B": 0, "new_bonds_angstrom": {"Si31–O274": 1.62, "Si48–O274": 1.62}, "broken_bonds_angstrom": {"Si31–Si48": 3.16}}, {"eV_higher": 3.23, "net_spin_moment_mu_B": 0, "new_bonds_angstrom": {"Si25–O274": 1.73, "Si31–O274": 1.73}, "broken_bonds_angstrom": {"Si31–Si48": 2.66}}]}}], "to_add_to_HSE06's_formation_energies_eV": {"with O from amorphous SiO₂ that is in equilibrium with the element Si": 4.29}, "charges_tried_and_not_held": {"HSE06": {"+1": "a hole lay in the stack's own filled states, wholly or in part"}, "r²SCAN": {"+1": "a hole lay in the stack's own filled states, wholly or in part"}}, "agreement_of_the_functionals": {"formation_energies_of_one_sign": "1 of 1"}, "run_times": ["r²SCAN relaxation in our DFT code (273 atoms): 68 s on 16 vCPUs (AMD EPYC).", "search of the defect's forms with the learned potential PET-MAD, 2 runs (274 atoms): 364 to 451 s each on 16 vCPUs (Intel Xeon).", "r²SCAN single point with a search for lower states in our DFT code (273 atoms): 159 s on 16 vCPUs (AMD EPYC).", "r²SCAN rough single points on the proposed forms in our DFT code, 5 runs (274 atoms): 117 to 158 s each on 16 vCPUs (AMD EPYC 9755, Intel Xeon 6975P-C).", "r²SCAN relaxation in our DFT code, 12 runs (273 to 274 atoms): 11 to 17 s each on one H100.", "relaxations with a learned potential, and not DFT, 2 runs (274 atoms): 8 to 10 s each on one shared H100.", "r²SCAN single point with a search for lower states in our DFT code (274 atoms): 11 s on one H100.", "HSE06 relaxation in our DFT code (273 atoms): 340 s on 16 vCPUs (AMD EPYC).", "HSE06 single point with a search for lower states in our DFT code (273 atoms): 35 s on one H200.", "HSE06 relaxation in our DFT code, 3 runs (274 to 547 atoms): 15 to 42 s each on one H100.", "HSE06 single point with a search for lower states in our DFT code (274 atoms): 37 s on one H100.", "HISS single point with a search for lower states in our DFT code (274 atoms): 51 s on one H100.", "HISS single point with a search for lower states in our DFT code (273 atoms): 85 s on one H200.", "TASK single point with a search for lower states in our DFT code (274 atoms): 12 s on one H100.", "TASK single point with a search for lower states in our DFT code (273 atoms): 125 s on 16 vCPUs (AMD EPYC).", "HSE06 relaxation in our DFT code (546 atoms): 43 s on one H200."]}